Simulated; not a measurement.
{"fragment": "WCp", "formula": "WC5H5", "abbreviations": {"Cp": "cyclopentadienyl, C5H5"}, "face": "W(110)", "about": "Part of a network of reactions for the thermal atomic layer deposition of W on itself. The slab was cut from the crystal at rev-vdW-DF2's lattice (a = 3.172 Å), and is 6.7 Å thick, with its lowest 50% of atoms held. In rev-vdW-DF2's tests of this slab with Cl, CO and an adatom, a finer k-mesh than the energies' moved an energy of adsorption by up to 0.04 eV (2.1%), a wider cell (where the site was the same) by 0.010 eV (0.5%), and more held layers by 0.02 eV (0.8%), where the percentages are of those energies' mean size.", "method": "Plane-wave PAW DFT. rev-vdW-DF2 made the structures and vibrations, from starts that learned potentials proposed, and r²SCAN+rVV10, optB88-vdW and RPBE are single points on those structures. optB88-vdW is close kin to rev-vdW-DF2, so their agreement shows little, and RPBE has no dispersion, so it binds large fragments too weakly. A star marks what is adsorbed. Each fragment is alone in its cell on a clean face, where a film that grows is crowded and rough. Energies are electronic, with no zero-point energy unless they say so. The slab is W64, with its lowest 32 atoms held, in a cell of 1.14 nm² by 25 Å, with a dipole correction. Its k-mesh is 3×3 for structures and 3×3 for energies, which are extrapolated from a Gaussian smearing of 0.2 eV. Each energy had a search for lower electronic states. rev-vdW-DF2's also tested for a magnet, and the other methods have spin only where it found one. Free molecules and solids were relaxed in rev-vdW-DF2 too, in cells and meshes of their own, and each method has one cutoff for them and the slab. Atoms count as bonded within 1.22 times the sum of their covalent radii plus 0.1 Å, and hollows of different stacking aren't told apart. Wavenumbers are with the slab held still, so by the reduced mass the stretch of a bond to one of its atoms is too low, by up to about half where that atom is much the lighter.", "search": "The learned potential PET-MAD relaxed 112 starts, which were made by docking it at random sites. It then tried 96 changes to the lowest. Another learned potential relaxed 144 more starts. DFT relaxed 5 of the proposed structures.", "known_errors": ["Against 9 binding energies of H, O and small molecules on Ru, Rh and Ir, derived from measurements, the mean absolute error was 0.33 eV (29% of the mean size) in rev-vdW-DF2, 0.49 (43%) in r²SCAN+rVV10, 0.33 (29%) in optB88-vdW and 0.29 (25%) in RPBE. In rev-vdW-DF2, all of them were too strong. RPBE's error is mostly that of NH₃ and two alkanes, which it binds too weakly or not at all. In rev-vdW-DF2, 7 differences between them of over 0.2 eV (0.61 on average) were 25% off, and 100% had the right sign. So rev-vdW-DF2 missed our pass mark (0.2 eV and 25%, with differences under 50% off and 85% right in sign). Trends between faces are barely tested. No measured case had a halogen, a precursor or a large ligand, or was on Mo or a compound.", "In all 26 whole reactions that were checked against tabulated enthalpies (of metal halides, carbonyls and RuO₄), all four methods put the way from the gaseous precursor to the film too far uphill, by a mean 1.6 to 1.9 eV a molecule (47% to 57% of the mean size). Their spread doesn't show this error, and how it's shared among the steps is unknown.", "A random 75 early fragments were searched again, about three times as hard and from another seed. In rev-vdW-DF2 that found a state over 0.1 eV lower (3% of a mean formation energy) in 6 of them, by at most 0.8 eV. The larger ones among them had had about 50 to 65 starts on PET-MAD, where later ones have 112."], "first_starts_that_became_something_else_on_PET-MAD": {"W(cyclo[CCHCHCHCH])* + H*": 2}, "formation_energy_eV": {"reaction": "W(solid) + 5 CH4(g) → W(Cp)* + 7.5 H2(g)", "rev-vdW-DF2": 4.87, "r²SCAN+rVV10": 5.37, "optB88-vdW": 4.8, "RPBE": 5.95, "range": "1.15 eV, 22% of their mean size (0.57 eV without RPBE)", "signs": "agree"}, "in_rev-vdW-DF2": {"bonded": "W to 4 W", "bonds_to_the_slab_Å": {"W1–W(s)": [2.52, 2.53, 2.82, 2.84]}, "own_bonds_Å": {"W1–C2": 2.42, "W1–C4": 2.37, "C2–C4": 1.43, "W1–C6": 2.36, "C4–C6": 1.43, "W1–C8": 2.4, "C6–C8": 1.43, "W1–C10": 2.44, "C2–C10": 1.42, "C8–C10": 1.42}, "bader_charge_e": 0.06, "bader_charges_e": {"W1": 0.42, "C2": -0.12, "C4": -0.15, "C6": -0.15, "C8": -0.14, "C10": -0.12}, "work_function_eV": {"clean": 5.02, "with_it": 4.51}, "d_band_centre_of_the_bonded_atoms_when_clean_eV": 0.0, "largest_move_of_a_slab_atom_Å": 0.12, "wavenumbers_cm-1": "29 32 46 72 111 145 280 288 291 574 577 776 784 791 819 821 858 877 994 997 1046 1051 1105 1244 1334 1347 1409 1415 3138 3140 3152 3153 3162", "poses_and_their_eV_above_it_on_the_structures_mesh": [["W to 4 W", 0.0], ["W to 4 W; C to 1 W (×2); C to 3 W; H to 1 W", 0.28]], "structure_Å": "W1 0.00 0.00 1.89; C2 -1.22 -0.75 3.85; H3 -2.18 -1.25 3.73; C4 -1.01 0.66 3.93; H5 -1.79 1.42 3.93; C6 0.40 0.89 4.04; H7 0.88 1.85 4.12; C8 1.05 -0.38 4.02; H9 2.12 -0.55 4.07; C10 0.05 -1.39 3.90; H11 0.23 -2.46 3.82; W(s) 1.80 -1.28 0.11; W(s) 0.97 1.35 -0.02; W(s) -0.95 -1.37 -0.01; W(s) -1.79 1.25 0.11"}, "run_times": ["a search for a fragment's poses with the learned potential PET-MAD (75 atoms): 507 s on 16 vCPUs (Intel Xeon).", "relaxations with a learned potential, and not DFT (75 atoms): 31 s on one shared H100.", "rev-vdW-DF2 relaxation of a slab, 6 runs (64 to 75 atoms): 78 to 1,671 s each on 16 vCPUs (AMD EPYC, Intel Xeon).", "rev-vdW-DF2 single point on a slab, with a search for lower electronic states, 3 runs (64 to 75 atoms): 122 to 693 s each on 16 vCPUs (AMD EPYC, Intel Xeon).", "r²SCAN+rVV10 single point on a slab, with a search for lower electronic states, 2 runs (64 to 75 atoms): 151 to 304 s each on 16 vCPUs (AMD EPYC, Intel Xeon).", "optB88-vdW single point on a slab, with a search for lower electronic states, 2 runs (64 to 75 atoms): 45 to 58 s each on 16 vCPUs (AMD EPYC).", "RPBE single point on a slab, with a search for lower electronic states, 2 runs (64 to 75 atoms): 29 to 95 s each on 16 vCPUs (AMD EPYC, Intel Xeon).", "rev-vdW-DF2 force constants of an adsorbate by finite differences in the DFT code, 2 runs (75 atoms): 2,848 to 3,265 s each on 16 vCPUs (Intel Xeon)."]}